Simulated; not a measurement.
{"material": "amorphous La₂O₃", "defect": "interstitial Na", "method": "These results are calculated by density functional theory, in the hybrid HSE06 unless a key names another functional. The film is modelled by 6 periodic cells, with no surface, which were chosen from 9 for a low energy and a wide gap. First the learned potential PET-MAD-S 1.6 quenched them from the melt at about 400 K/ps, with springs to keep hot anions from pairing. r²SCAN then aged each by keeping whichever of over 100 local disturbances lowered it, and r²SCAN+rVV10 relaxed it to zero stress. Plain r²SCAN then relaxed its atoms once more. Each site is a random hollow of a cell. The film only relaxes about the defect, and isn't melted or annealed with it, so an impurity that was there during growth may be bonded otherwise. The search can move the defect by a bond or more, and to another place at each charge. Our plane-wave PAW DFT code relaxed each charge at fixed volume and spin, first in r²SCAN (500 eV) from distorted starts and from the neighbouring charges' structures, and then in HSE06 (450 eV) from the best of those, at Γ. Spin–orbit coupling and zero-point motion are left out. Charged cells have Kumagai and Oba's correction, and vertical levels that of Gake et al., both in our own code, with the film's dielectric constants from perturbation theory in r²SCAN, at Γ in one to three of its cells.", "known_error": "In our tests, mostly on vacancies, H and main-group guests in oxides and nitrides, a site's thermodynamic level in HSE06 moved by 0.05 eV in VASP at the same structures (root mean square), by 0.2 in a cell four times as large, and by 0.2 with 60% more starts, which moved a mean of six sites by 0.1. Most hardly moved, and a few by 1 eV or more. Those starts moved HSE06's vertical levels by 0.4 eV, and formation energies in both HSE06 and r²SCAN by 0.2, apart from two sites in Si₃N₄. Where we compared them, HSE06's gaps of such cells lay from about 1.5 eV under measured ones (SiO₂ and AlN) to about 1 over (Nb₂O₅), so whether a level near an edge is in a real film's gap isn't settled.", "check_against_measurements": "In HSE06, eleven vertical levels in amorphous oxides were 0.9 eV from measured absorption, photoemission and detrapping energies (root mean square), which misses our bar of 0.6, though an absorption also has the attraction that these leave out. The error in a change was 1.2 eV, against 2.1 for predicting none. HSE06's thermodynamic levels in two silicate glasses failed against redox potentials in melts: under 80% of pairs were in order, and changes were worse than predicting none. A melt compensates each charge and these cells don't, and the errors follow the defect's charge, by about 1 eV for each unit.", "definitions": "A level is the Fermi level at which two relaxed charges are equal in energy, whatever barrier lies between them. A vertical level keeps the atoms of its first charge, and has no attraction between electron and hole. Each method's edges are its own highest filled and lowest empty levels of the same cell with nothing added. They can be tail states, and they and the film's own traps can lie on the miscoordinated atoms that a fast quench leaves. U is the level at which a charge gains an electron less that at which it loses one. It is given only at sites where every carrier is on or beside the defect, and the spin on the Na changes in both steps with no bond between anions made or broken, so its mean needn't be the difference of the mean levels. A carrier counts as spread if under about half of it lies in a sphere of 15 atoms' volume. So small a cell can't hold a shallow, hydrogen-like state. A state with no unpaired electron is spin-restricted. Each method has its own state of each charge, which is the lowest that it found, except that one with a spread carrier has to be 0.7 eV lower to count, and one with a carrier trapped elsewhere 0.5 eV. Charges that weren't tried can be lower, as the film itself can trap further carriers. A bond is any contact within 0.45 Å of the covalent radii's sum that no third atom bridges at over 80°. Formation energies have the Fermi level at the method's own valence edge, and exchange atoms with bcc Na. They leave out what the glass itself gained, where undoing the defect shows a gain. If the Na held all the change, its formal valence would be the charge. An atom's spin or share is that in its Voronoi cell.", "charges_tried": ["+1", "0"], "site": "4 of 6", "place_angstrom": [9.7, 0.74, 9.91], "the_host_cells_atoms_by_number_of_bonds_in_r2scan": {"La": {"5": 1, "6": 29, "7": 12}, "O": {"3": 2, "4": 48, "5": 13}}, "structure_before_relaxing_made_from_the_r2scan_host": {"lattice_angstrom": [[11.757, 0.444, 0.135], [0.454, 12.668, -0.64], [0.139, -0.635, 12.331]], "positions_angstrom": {"La1": [8.71, 5.43, 1.19], "La2": [9.55, 11.95, 7.87], "La3": [7.86, 2.36, 2.75], "La4": [1.95, 3.36, 6.98], "La5": [11.93, 8.4, 2.04], "La6": [4.25, 1.99, 0.21], "La7": [7.84, 1.66, 11.31], "La8": [10.74, 0.7, 5.07], "La9": [5.92, 7.7, 11.26], "La10": [7.96, 8.59, 8.49], "La11": [1.58, 0.22, 9.69], "La12": [5.89, 8.88, 5.01], "La13": [4.77, 3.44, 4.09], "La14": [8.48, 4.96, 9.33], "La15": [11.64, 6.86, 7.69], "La16": [9.58, 9.23, 5.08], "La17": [0.75, 4.05, 10.49], "La18": [1.77, 1.39, 3.23], "La19": [6.97, 2.6, 7.31], "La20": [8.02, 5.66, 5.15], "La21": [7.64, 12.29, 4.85], "La22": [10.27, 7.35, 11.23], "La23": [2.16, 4.77, 1.53], "La24": [5.25, -0.96, 9.1], "La25": [11.74, 10.65, 10.45], "La26": [5.3, 6.48, 2.18], "La27": [1.14, 10.42, 6.13], "La28": [3.4, 10.69, 11.77], "La29": [4.45, 4.34, 10.56], "La30": [5.99, 12.09, 1.92], "La31": [3.02, 10.23, 2.89], "La32": [3.41, 8.79, 8.27], "La33": [8.03, 10.83, 11.3], "La34": [2.44, 7.03, 4.78], "La35": [10.4, 11.67, 1.53], "La36": [8.1, 8.89, 1.88], "La37": [10.56, 2.59, 7.92], "La38": [-0.41, 4.47, 4.18], "La39": [3.42, 0.09, 6.18], "La40": [2.16, 7.85, -0.99], "La41": [11.33, 1.46, 12.9], "La42": [5.42, 6.02, 7.64], "O43": [1.22, 5.28, 5.9], "O44": [2.26, 9.37, 10.19], "O45": [12.27, 3.6, 2.28], "O46": [11.42, 0.79, 2.72], "O47": [8.13, 8.54, 11.21], "O48": [9.83, 7.42, 1.35], "O49": [8.14, 11.16, 1.25], "O50": [3.04, 2.19, 5.17], "O51": [7.15, 7.37, 3.6], "O52": [9.23, 4.46, 3.45], "O53": [9.61, 6.99, 8.87], "O54": [2.68, 3.68, -0.59], "O55": [0.21, 11.49, 8.22], "O56": [11.57, 2.82, 5.55], "O57": [4.14, 5.89, 12.44], "O58": [7.67, 10.12, 3.98], "O59": [8.8, 4.18, 7.06], "O60": [11.78, 2.26, 10.63], "O61": [3.45, 11.12, 7.32], "O62": [9.78, 4.99, 11.3], "O63": [6.14, 4.03, 8.84], "O64": [3.19, -0.22, 2.12], "O65": [0.87, 6.11, 3.08], "O66": [4.05, 6.95, 9.64], "O67": [11.14, 9.86, 0.01], "O68": [1.39, 9.01, 4.0], "O69": [4.2, 7.62, 6.37], "O70": [7.09, 7.39, 6.56], "O71": [13.69, 14.31, 7.12], "O72": [5.5, 10.52, 0.1], "O73": [5.76, 9.51, 9.17], "O74": [6.49, 4.34, 2.66], "O75": [6.12, 1.35, 4.09], "O76": [7.22, -0.28, 10.12], "O77": [0.99, 5.61, 12.44], "O78": [6.4, 1.03, 0.96], "O79": [5.87, 2.76, 11.55], "O80": [8.88, 1.02, 6.71], "O81": [3.78, -0.25, 10.81], "O82": [12.29, 7.08, 9.96], "O83": [5.61, 0.5, 7.2], "O84": [6.84, 6.63, 9.42], "O85": [1.34, 8.31, 6.98], "O86": [6.98, 7.05, 0.62], "O87": [3.42, 2.74, 2.22], "O88": [8.81, 0.43, 3.86], "O89": [9.71, -0.54, 12.38], "O90": [10.12, 6.95, 5.48], "O91": [10.69, 11.2, 5.74], "O92": [6.01, 4.39, 5.95], "O93": [0.95, -0.69, 11.87], "O94": [3.63, 5.39, 3.43], "O95": [8.66, 2.35, 9.26], "O96": [4.29, 8.31, 3.43], "O97": [7.96, 10.53, 6.83], "O98": [9.0, 3.03, 0.78], "O99": [5.02, 11.23, 4.12], "O100": [2.27, 9.46, 0.83], "O101": [10.22, 9.7, 2.94], "O102": [9.67, 10.15, 9.38], "O103": [11.62, 4.51, 8.41], "O104": [2.73, 4.11, 9.02], "O105": [1.92, 11.98, 4.32], "Na106": [9.7, 0.74, 9.91]}}, "gap_in_hse06_ev": 4.81, "gap_in_r2scan_ev": 3.78, "levels": [{"charges": "+1/0", "above_valence_edge_in_hse06_ev": 4.19, "below_conduction_edge_in_hse06_ev": 0.62, "above_valence_edge_in_r2scan_ev": 3.35, "notes_on_hse06": ["Here a carrier lies mainly on the film's atoms beyond the defect's first neighbours at charge 0, in a trap that the film has anyway or that the defect made."]}], "gained_by_the_glass_itself_in_hse06_ev": 0.09, "gained_by_the_glass_itself_in_r2scan_ev": 0.09, "states_in_hse06": [{"charge": "+1", "unpaired_electrons": 0, "lowest_of_the_charges_tried_at_fermi_levels": "below 4.19 eV", "formation_energy_in_r2scan_ev": -2.08, "correction_included_in_hse06_ev": 0.12, "bonds_of_the_added_Na": "O at 2.17, O at 2.20, O at 2.34, O at 2.37 Å", "unpaired_electrons_tried_in_either_method": [0], "starts": {"HSE06": 1, "r²SCAN": 9}, "largest_force_ev_per_angstrom": 0.021, "relaxed_positions_of_atoms_that_moved_over_0.15_angstrom": {"La2": [9.45, 12.0, 7.7], "La3": [7.63, 2.18, 2.43], "La4": [2.18, 3.47, 7.05], "La7": [7.57, 1.96, 11.04], "La8": [10.6, 0.64, 4.95], "La14": [8.61, 5.04, 9.26], "La17": [0.49, 4.09, 10.69], "La21": [7.51, 12.3, 4.69], "La28": [3.23, 10.67, 11.85], "La30": [5.89, 11.94, 1.82], "La33": [8.08, 10.95, 11.2], "La37": [10.69, 2.69, 7.66], "La41": [11.34, 1.47, 13.13], "O47": [8.09, 8.6, 11.05], "O52": [9.36, 4.74, 3.34], "O54": [2.68, 3.81, -0.76], "O55": [0.11, 11.68, 8.25], "O56": [11.51, 2.72, 5.41], "O60": [11.9, 2.27, 10.94], "O63": [6.68, 3.58, 9.37], "O71": [13.86, 14.47, 7.25], "O72": [5.26, 10.38, 0.15], "O75": [6.01, 1.27, 3.92], "O76": [7.13, -0.12, 10.07], "O78": [6.26, 0.93, 0.87], "O79": [5.72, 2.89, 11.91], "O80": [8.73, 1.01, 6.5], "O85": [1.32, 8.38, 7.12], "O88": [8.74, 0.45, 3.64], "O92": [6.14, 4.31, 6.02], "O95": [9.03, 1.95, 9.13], "O98": [8.93, 3.01, 0.57], "O100": [2.11, 9.44, 0.93], "O102": [9.61, 10.28, 9.3], "O103": [11.83, 4.5, 8.48], "O104": [3.81, 4.28, 8.36], "Na106": [10.3, 0.84, 10.54]}}, {"charge": "0", "unpaired_electrons": 1, "carriers": "some trapped elsewhere in the film", "lowest_of_the_charges_tried_at_fermi_levels": "above 4.19 eV", "formation_energy_in_r2scan_ev": 1.28, "bonds_of_the_added_Na": "O at 2.18, O at 2.20, O at 2.36, O at 2.41 Å", "atoms_with_most_spin": [{"atom": "La16", "spin": 0.24, "from_the_added_atom_angstrom": 6.6, "bonds": "O at 2.32, O at 2.37, O at 2.41, O at 2.44, O at 2.89 Å"}, {"atom": "La15", "spin": 0.15, "from_the_added_atom_angstrom": 6.9, "bonds": "O at 2.35, O at 2.35, O at 2.42, O at 2.42, O at 2.57, O at 2.98 Å"}], "other_minima": [{"uncorrected_energy_over_this_in_hse06_ev": 0.2, "unpaired_electrons": 1}], "unpaired_electrons_tried_in_either_method": [1], "starts": {"HSE06": 3, "r²SCAN": 20}, "largest_force_ev_per_angstrom": 0.01, "relaxed_positions_of_atoms_that_moved_over_0.15_angstrom": {"La2": [9.47, 11.94, 7.69], "La3": [7.68, 2.25, 2.48], "La4": [2.16, 3.5, 7.05], "La7": [7.55, 2.0, 11.05], "La8": [10.62, 0.66, 4.96], "La14": [8.64, 5.03, 9.27], "La15": [11.73, 6.97, 7.74], "La17": [0.5, 4.06, 10.68], "La21": [7.53, 12.31, 4.73], "La33": [8.06, 10.98, 11.23], "La37": [10.67, 2.72, 7.65], "La41": [11.33, 1.45, 13.12], "O52": [9.33, 4.56, 3.3], "O54": [2.67, 3.82, -0.79], "O55": [0.12, 11.65, 8.25], "O60": [11.91, 2.25, 10.93], "O63": [6.64, 3.64, 9.37], "O66": [4.1, 7.0, 9.78], "O70": [7.25, 7.45, 6.45], "O71": [13.91, 14.48, 7.27], "O72": [5.32, 10.42, 0.14], "O75": [6.04, 1.31, 3.92], "O76": [7.14, -0.07, 10.07], "O78": [6.27, 0.98, 0.88], "O79": [5.71, 2.94, 11.93], "O80": [8.73, 1.05, 6.54], "O85": [1.54, 8.28, 7.03], "O88": [8.76, 0.49, 3.66], "O90": [10.12, 6.86, 5.25], "O91": [10.63, 11.28, 5.59], "O92": [6.13, 4.31, 6.02], "O95": [9.02, 2.06, 9.17], "O97": [7.76, 10.61, 6.81], "O98": [8.92, 3.02, 0.55], "O102": [9.55, 10.38, 9.43], "O103": [11.81, 4.51, 8.49], "O104": [3.79, 4.34, 8.34], "Na106": [10.28, 0.86, 10.51]}}]}